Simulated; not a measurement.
{"formula": "Cs4HfSe4", "space_group": "I-42m", "property": "spin–orbit splittings at the band edges", "method": {"name": "r²SCAN with spin–orbit coupling", "program": "dft", "known_error": "In our tests on 11 semiconductors with no atom heavier than tellurium, r²SCAN's split-off energies were typically 5% under the measured ones (in Carrier and Wei, arXiv:cond-mat/0403409), while its gaps are usually too narrow, and its spin splittings have had only one test against measurement (Sakano et al., arXiv:1205.3005)."}, "notes": ["The bands, and so the gap, were made self-consistent with spin–orbit coupling, with no atom moved.", "Coordinates of k are in the reciprocal axes of the conventional cell.", "The remaining notes are on the crystal's structure and ground state.", "The gap in r²SCAN+rVV10 is typically 20 to 30% too narrow, by our tests."], "caution": "The crystal's structure or ground state is in some doubt; see the notes after the results.", "values": {"r²SCAN_gap_without_the_coupling_eV": 3.16, "r²SCAN_gap_with_the_coupling_eV": 3.09, "valence_top_at": "near k = (0.02, 0.02, 1)", "conduction_bottom_at": "near k = (0.02, 0.02, 1)", "valence_split_off_energy_eV": 0.21, "valence_spin_splitting_meV": 10, "conduction_spin_splitting_meV": 9, "conduction_spin_splitting_coefficient_α_eV_Å": 0.17}, "structure": {"cell": {"a": 7.24, "c": 14.322}, "sites": [["Cs", "8i", 0.1929, 0.1929, 0.3555], ["Hf", "2a", 0, 0, 0], ["Se", "8i", 0.1986, 0.1986, 0.1029]], "relaxed_in": "r²SCAN+rVV10", "starting_structure": "a calculated one from the Alexandria database"}, "ground_state": {"method": "r²SCAN+rVV10", "program": "dft", "energy_above_hull_meV_per_atom": 29, "magnetic_order": "none"}, "notes_on_the_results": {"notes": ["Without the coupling, the valence edge at the zone-boundary point k = (0, 0, 1) has three levels within 60 meV. With it, the second pair of levels there lies under 1 meV lower than the first, and the third 221 meV lower. That fits one threefold level which the crystal field has split, with a split-off energy of 214 meV, though the levels' orbitals weren't examined.", "Without the coupling, the conduction edge isn't a threefold level that lies clear of the other bands, so it gets no split-off energy.", "Spins at the valence edge: the next level's spin isn't opposed to the edge's. The edge and the nearest level with an opposed spin lie 10 meV apart. The edge lies 0.051 Å⁻¹ from the zone-boundary point k = (0, 0, 1), where time reversal makes them meet, and 3.1 meV higher than the band there. At that point the level is fourfold, or nearly, so no one linear coefficient describes it.", "Spins at the conduction edge: the band's two branches lie 8.7 meV apart. The edge lies 0.026 Å⁻¹ from the zone-boundary point k = (0, 0, 1), where time reversal makes them meet, and 1.9 meV lower than the band there. Near that point they part by 2αk, with a linear coefficient α of 0.17 eV Å across [0 0 1] and next to nothing along it. The spins turn the opposite way to k as k goes round the point, in Dresselhaus's pattern. Their component along any one axis makes up at most 50% of their squared length, with each direction of k weighted by its splitting squared. Rashba's pattern makes up 0% of the spins' squared length, with the same weights.", "The remaining notes are on the crystal's structure and ground state.", "The crystal lies 29 meV per atom above another structure of this formula, one built by analogy with a form of Cs₄SiSe₄, in space group P-43n."]}, "run_times": {"this_property": ["r²SCAN single point, 2 runs (9 atoms): 10 s (32 k-points) and 11 s (5×5×5 k-mesh) on 4 vCPUs.", "r²SCAN single point with band energies, 3 runs (9 atoms, 32 k-points): from 12 s (bands at 14 k-points) to 30 s (bands at 41 k-points) on 4 vCPUs (Intel Xeon), summing to 60 s.", "r²SCAN+SOC single point with band energies (9 atoms, 32 k-points, with a search for the band edges over many further k-points): 36 s on 16 vCPUs (AMD EPYC).", "Together these used 15 vCPU-minutes."]}}